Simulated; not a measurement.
{"title": "Co-reactant's ligand exchange, on hydroxylated monoclinic HfO₂(001), with 7.6 bridging OH per nm²: first Hf(NMe₂)₄ binds at O–H and loses NMe₂ as HNMe₂; and in this step H₂O replaces the grafted group's NMe₂ with OH, releasing HNMe₂", "sort": "co-reactant's ligand exchange", "process": "Steps of this sort occur in a co-reactant's half-cycle of atomic layer deposition. These molecules and this surface are one of many combinations that were calculated for comparison, and need not be a working process.", "equation": "O–Hf(NMe₂)₃* + H₂O → O–Hf(NMe₂)₂(OH)* + HNMe₂", "notation": "A star marks what is bound to the surface. The atoms before a grafted atom count the surface's hydrogens that its ligands have taken, and it may be bonded to more. NMe₂ is dimethylamido.", "surface": "hydroxylated monoclinic HfO₂(001), with 7.6 bridging OH per nm², carrying the product of O–H* + Hf(NMe₂)₄ → O–Hf(NMe₂)₃* + HNMe₂. Its Hf atom is bonded to two O and one OH of the face's own", "molecules": ["Hf(NMe₂)₄, tetrakis(dimethylamido)hafnium (TDMAH)", "H₂O, water", "HNMe₂, dimethylamine"], "series": [{"series": "on several surfaces: first Hf(NMe₂)₄ binds at X–H and loses NMe₂ as HNMe₂; and in this step H₂O replaces the grafted group's NMe₂ with OH, releasing HNMe₂", "what_changes": "the surface", "here": "hydroxylated monoclinic HfO₂(001), with 7.6 bridging OH per nm²"}, {"series": "on hydroxylated monoclinic HfO₂(001), with 7.6 bridging OH per nm²: first M(NMe₂)₄ binds at O–H and loses NMe₂ as HNMe₂; and in this step H₂O replaces the grafted group's NMe₂ with OH, releasing HNMe₂", "what_changes": "the central atom M", "here": "Hf"}, {"series": "on hydroxylated monoclinic HfO₂(001), with 7.6 bridging OH per nm²: first HfL₄ binds at O–H and loses L as HL; and in this step H₂O replaces the grafted group's L with OH, releasing HL", "what_changes": "the ligand L", "here": "NMe₂"}, {"series": "on hydroxylated monoclinic HfO₂(001), with 7.6 bridging OH per nm²: first a precursor of Hf binds at O–H and loses NMe₂ as HNMe₂; and in this step H₂O replaces the grafted group's NMe₂ with OH, releasing HNMe₂", "what_changes": "the rest of the precursor", "here": "Hf(NMe₂)₄"}], "method": {"slab": "The slab was cut from the bulk crystal, with 4 trilayers, of which the lowest is held. Water was split on it, at places that were sought with the learned potential PET-MAD and ranked in r²SCAN+rVV10. Its back has the same ending, which is held too. The cell has r²SCAN+rVV10's own lattice constants. For this record DFT relaxed all but the 36 held atoms of the slab's 147 (Hf₃₃C₆H₃₃N₃O₇₂), in a periodic cell of 10.18 by 10.37 Å at 90° (1.06 nm²) that is 30 Å high.", "dft": "Plane-wave PAW DFT in our DFT code, with a cutoff of 540 eV (around which the plane waves fade out), the Γ point alone, Gaussian smearing of 0.01 eV and a dipole correction. Each gas is one molecule in a box, at the same cutoff. Structures were converged on r²SCAN+rVV10's own forces, to 0.03 eV/Å unless a doubt says otherwise, by our optimiser, in which a learned potential only chooses the next point. Each energy is then a single point with a search for lower electronic states, magnetic ones included. The values in HSE06-D3(BJ), rev-vdW-DF2, RPBE and ωB97M-V are such single points on r²SCAN+rVV10's structures, and not those methods' own minima or saddles. RPBE has no dispersion term, so can put a state that dispersion binds, as it does a large adsorbed molecule, far too high.", "search": "Paths were searched with the potential PET-MAD (PET-MAD-S 1.6, learned from r²SCAN without spin), with D3(BJ) added. From 10 choices of reacting atoms it relaxed 197 poses with the bonds half made, tried to climb from 33 of them to saddles, and drove the bonds from 20 other starts, and found 15 paths, repeats included. The choices were of these sorts: at the grafted Hf, with the molecule's hydrogen going straight to the NMe₂; at the grafted Hf, with the molecule's proton passed on by an OH bonded to two Hf; at the grafted Hf, with the molecule's proton passed on by an OH bonded to three Hf. A second learned potential made 162 further searches for saddles and relaxed 200 poses of the adsorbed gas. The path that is given began as the second potential's proposal. 5 of the lowest paths were then tried in DFT. The record gives one that runs downhill from the gas if there is one, and otherwise the lowest, preferring those without side reactions. Each saddle has a negative curvature in DFT, and was followed down on both sides. A lower path, or another reaction altogether, may exist. Any barrier between the gas and the path's start wasn't searched for in DFT.", "zero_point_terms": "They are harmonic, from the vibrations of 19 atoms at and around the reacting bonds, with all the others held. Each is for r²SCAN+rVV10's own states, and needn't suit a method whose value is between others.", "warnings": "The optimiser's points go through the program's interface for dynamics, which can warn of a trajectory's energy whenever the search jumps to an unrelated structure. A real change of electronic state at a given structure shows against its single point, and is then listed as a doubt."}, "known_errors": ["This sort of step missed our check against measurements. Against 4 measured apparent activation energies, of silanes with silica's OH and of water with Al–CH₃, with zero-point terms added, r²SCAN+rVV10 was off by 0.27 eV on average (31% of their mean size), and too low in 2. On the same structures the error was 0.26 eV (30%) in HSE06-D3(BJ), 0.28 eV (33%) in rev-vdW-DF2, 0.48 eV (56%) in RPBE. Of 5 differences over 0.3 eV between those cases, r²SCAN+rVV10 had the right sign in 3, and was off by 0.45 eV (55%) on average. One reference was measured in supercritical CO₂, and one is our slope through two measured rates. No barrier of a metal precursor, or on a nitride, was checked. As a rough test of energies, one molecule's ligand exchanges in r²SCAN+rVV10 released this share of a whole cycle's measured heat, which includes the film's condensation: 72% for Al₂O₃.", "In 97 random steps of this kind, searched with one potential, a second search with twice the tries found a path more than 0.1 eV lower, or one with no barrier, in 16, where barriers averaged 0.9 eV. Three slower ones hadn't ended, and neither search can find a mechanism that wasn't among its routes.", "On our structures, mostly of non-metals, VASP's single points repeated 133 of r²SCAN+rVV10's barriers to 0.008 eV on average (1% of their mean size), and 159 reaction energies to 0.012 eV (1%). A finer k-mesh moved such values by under 0.01 eV on average (under 1%), and by 0.17 eV at most.", "Energies are electronic ones, extrapolated to no smearing, with no zero-point, thermal or entropy terms and no spin–orbit coupling. They hold for this slab and coverage, and the slab's size wasn't varied for this case."], "doubts": ["Some of these results are doubtful; see the notes after them."], "reacting_bonds": {"site_and_mechanism": "at the grafted Hf, with the molecule's hydrogen going straight to the NMe₂", "bonds_to_form": ["H149–N131", "Hf120–O148"], "bonds_to_break": ["O148–H149"], "bonds_free_to_break_or_stay": ["Hf120–N131"]}, "outcome": "Two saddles were found on the path. The path's largest rise is from intermediate 1 to the products apart.", "values": [{"quantity": "barrier", "definition": "The energy of saddle 2 less that of intermediate 1. It's the path's largest rise from a minimum to a later saddle.", "eV": {"r²SCAN+rVV10": 0.23, "HSE06-D3(BJ)": 0.25, "rev-vdW-DF2": 0.24, "RPBE": 0.28, "ωB97M-V": 0.2}, "agreement": "The slab's 4 methods with dispersion span 0.05 eV, or 22% of r²SCAN+rVV10's value.", "zero_point_term_to_add_eV": {"r²SCAN+rVV10": -0.01}}, {"quantity": "saddle's energy from the gas", "definition": "The energy of saddle 1 less that of the reactants apart. It's negative where the saddle lies below the gas's level.", "eV": {"r²SCAN+rVV10": -1.01, "HSE06-D3(BJ)": -0.87, "rev-vdW-DF2": -0.82, "RPBE": -0.05, "ωB97M-V": -0.93}, "agreement": "The slab's 4 methods with dispersion agree on the sign, and span 0.19 eV, or 19% of r²SCAN+rVV10's value. RPBE, without dispersion, has the same sign as r²SCAN+rVV10.", "zero_point_term_to_add_eV": {"r²SCAN+rVV10": 0.07}}, {"quantity": "reverse barrier", "definition": "The energy of saddle 1 less that of intermediate 1. It's the largest such rise on the way back from the path's end.", "eV": {"r²SCAN+rVV10": 0.41, "HSE06-D3(BJ)": 0.43, "rev-vdW-DF2": 0.43, "RPBE": 0.64, "ωB97M-V": 0.46}, "agreement": "The slab's 4 methods with dispersion span 0.05 eV, or 12% of r²SCAN+rVV10's value.", "zero_point_term_to_add_eV": {"r²SCAN+rVV10": -0.14}}, {"quantity": "largest rise", "definition": "Each method's own largest rise from one state to a later one, between the reactants and the products, among the states that it calculated. In r²SCAN+rVV10 it's from intermediate 1 to the products apart.", "eV": {"r²SCAN+rVV10": 1.04, "HSE06-D3(BJ)": 1.04, "rev-vdW-DF2": 0.91, "RPBE": 0.28, "ωB97M-V": 1.08}, "agreement": "The slab's 4 methods with dispersion span 0.17 eV, or 16% of r²SCAN+rVV10's value.", "zero_point_term_to_add_eV": {"r²SCAN+rVV10": -0.09}}, {"quantity": "adsorption energy", "definition": "The energy of the path's start less that of the reactants apart. It's negative where the gas binds, before it reacts. Only places near the reacting sites were searched.", "eV": {"r²SCAN+rVV10": -1.05, "HSE06-D3(BJ)": -0.91, "rev-vdW-DF2": -0.85, "RPBE": -0.09, "ωB97M-V": -1.03}, "agreement": "The slab's 4 methods with dispersion agree on the sign, and span 0.20 eV, or 19% of r²SCAN+rVV10's value. RPBE, without dispersion, has the same sign as r²SCAN+rVV10.", "zero_point_term_to_add_eV": {"r²SCAN+rVV10": 0.15}}, {"quantity": "reaction energy", "definition": "The energy of the products apart less that of the reactants apart. It's negative where the step releases energy. The surface after was relaxed from this path's end, and may not be in its lowest form.", "eV": {"r²SCAN+rVV10": -0.38, "HSE06-D3(BJ)": -0.26, "rev-vdW-DF2": -0.34, "RPBE": -0.78, "ωB97M-V": -0.31}, "agreement": "The slab's 4 methods with dispersion agree on the sign, and span 0.12 eV, or 32% of r²SCAN+rVV10's value. RPBE, without dispersion, has the same sign as r²SCAN+rVV10.", "zero_point_term_to_add_eV": {"r²SCAN+rVV10": 0.12}}, {"quantity": "reaction energy to the lowest product found", "definition": "The same equation's energy, to the lowest product of a separate search over sites and conformers, which a learned potential proposed and DFT relaxed. No path to that product was calculated. This case's series take this value. Its route or site, before it relaxed: at the grafted Hf, with the molecule's hydrogen going straight to the NMe₂. In it Hf98 is bonded to O107, O92, O86, O113, O103, O148 and O83; Hf120 is bonded to N131, N140, O148, O103, O112 and O108; O148 is bonded to H150, Hf120 and Hf98.", "eV": {"r²SCAN+rVV10": -1.0, "HSE06-D3(BJ)": -0.92, "rev-vdW-DF2": -0.98, "RPBE": -1.73, "ωB97M-V": -0.93}, "agreement": "The slab's 4 methods with dispersion agree on the sign, and span 0.08 eV, or 8% of r²SCAN+rVV10's value. RPBE, without dispersion, has the same sign as r²SCAN+rVV10."}, {"quantity": "reaction energy before anything leaves", "definition": "The energy of the path's end less that of the reactants apart.", "eV": {"r²SCAN+rVV10": -1.2, "HSE06-D3(BJ)": -1.05, "rev-vdW-DF2": -1.03, "RPBE": -0.47, "ωB97M-V": -1.2}, "agreement": "The slab's 4 methods with dispersion agree on the sign, and span 0.17 eV, or 14% of r²SCAN+rVV10's value. RPBE, without dispersion, has the same sign as r²SCAN+rVV10.", "zero_point_term_to_add_eV": {"r²SCAN+rVV10": 0.22}}, {"quantity": "desorption energy of what leaves", "definition": "The energy of the products apart less that of the path's end. It includes the surface's relaxation afterwards, and no barrier to it was searched for.", "eV": {"r²SCAN+rVV10": 0.82, "HSE06-D3(BJ)": 0.79, "rev-vdW-DF2": 0.68, "RPBE": -0.31, "ωB97M-V": 0.9}, "agreement": "The slab's 4 methods with dispersion agree on the sign, and span 0.22 eV, or 27% of r²SCAN+rVV10's value. RPBE, without dispersion, has the opposite sign to r²SCAN+rVV10.", "zero_point_term_to_add_eV": {"r²SCAN+rVV10": -0.1}}], "rate_constants": {"about": "log₁₀ of rates in s⁻¹ over one saddle at one site, by harmonic transition-state theory. Each takes its method's energies, and r²SCAN+rVV10's quantum vibrations of the atoms that the zero-point terms cover, with those under 50 cm⁻¹ raised to that. The spread is that of the methods with dispersion. It isn't the whole error, since tunnelling, other paths, anharmonic motion and the other atoms' entropy are left out. None is given where a barrier is too low for the theory, or from a molecule that the method binds by under 3kT. They haven't been checked against measurements, and aren't rates of growth or etching.", "tables": [{"of": "Backwards from intermediate 1 over saddle 1. The molecule can desorb instead, so this doesn't rank gases by how readily they react.", "rates": [{"celsius": 100, "log10_per_second": {"r²SCAN+rVV10": 8.8, "HSE06-D3(BJ)": 8.6, "rev-vdW-DF2": 8.6, "RPBE": null, "ωB97M-V": 8.2}, "spread_in_decades": 0.6}, {"celsius": 200, "log10_per_second": {"r²SCAN+rVV10": 9.7, "HSE06-D3(BJ)": 9.5, "rev-vdW-DF2": 9.5, "RPBE": null, "ωB97M-V": 9.1}, "spread_in_decades": 0.6}, {"celsius": 300, "log10_per_second": {"r²SCAN+rVV10": 10.2, "HSE06-D3(BJ)": 10.0, "rev-vdW-DF2": 10.1, "RPBE": null, "ωB97M-V": 9.8}, "spread_in_decades": 0.4}, {"celsius": 400, "log10_per_second": {"r²SCAN+rVV10": 10.6, "HSE06-D3(BJ)": 10.5, "rev-vdW-DF2": 10.5, "RPBE": null, "ωB97M-V": 10.2}, "spread_in_decades": 0.4}]}]}, "states": {"about": "All of these are r²SCAN+rVV10's, unless a key names another method. An atom's number is its place in the cell, and a bonded neighbour is any atom within about 1.3 times the sum of the covalent radii, which at a saddle can be a mere contact. Energies count from the surface before the step, with any arriving gas far away. An imaginary wavenumber is from DFT's curvature along a direction that the optimiser's model gave, so its size is a lower limit. Stiff vibrations are the harmonic ones above 1300 cm⁻¹, of the atoms around the reacting bonds alone. A slab's gap and edges are those of the whole thin slab at its k-points, surface states and underside included, so they aren't the material's own. Where a molecule has no bound empty level, its LUMO is a state of its box. The dipole is the whole cell's, and is positive where its positive end is on top.", "in_order": [{"state": "the surface before the step", "is": "a minimum", "lengths_Å": {"Hf120–N131": 2.07}, "bonded_neighbours_Å": {"Hf120": "N140 2.06, N131 2.07, N122 2.18, O103 2.16, O112 2.20, O108 2.22", "N131": "C130 1.44, C132 1.45, Hf120 2.07"}, "bader_charges_e": {"Hf120": 2.58, "N131": -1.25}, "gap_eV": {"r²SCAN+rVV10": 2.98, "HSE06-D3(BJ)": 3.96}, "band_edges_from_the_vacuum_eV": {"r²SCAN+rVV10": {"highest_filled": -4.85, "lowest_empty": -1.86}, "HSE06-D3(BJ)": {"highest_filled": -5.45, "lowest_empty": -1.49}}, "dipole_e_Å": 0.24}, {"state": "the arriving gas", "is": "a molecule of H₂O", "lengths_Å": {"O148–H149": 0.96}, "stiff_vibrations_per_cm": [1642, 3811, 3913], "bonded_neighbours_Å": {"O148": "H149 0.96, H150 0.96", "H149": "O148 0.96"}, "bader_charges_e": {"O148": -1.13, "H149": 0.57}, "homo_lumo_gap_eV": {"r²SCAN+rVV10": 7.22, "HSE06-D3(BJ)": 7.97}}, {"state": "the path's start", "is": "a minimum", "energy_eV": -1.05, "lengths_Å": {"H149–N131": 2.0, "Hf120–O148": 3.5, "O148–H149": 0.99, "Hf120–N131": 2.14}, "bonded_neighbours_Å": {"Hf120": "N140 2.07, N131 2.14, N122 2.19, O103 2.14, O108 2.17, O112 2.20", "N131": "C130 1.46, C132 1.46, Hf120 2.14", "O148": "H150 0.97, H149 0.99, Hf97 2.34", "H149": "O148 0.99"}, "bader_charges_e": {"Hf120": 2.6, "N131": -1.27, "O148": -1.25, "H149": 0.62, "sum over the atoms from the gas": -0.01}, "gap_eV": {"r²SCAN+rVV10": 3.24, "HSE06-D3(BJ)": 4.22}, "dipole_e_Å": 0.36, "other_bonds_since_the_reactants": "Hf97–O148 formed"}, {"state": "saddle 1", "is": "a saddle", "energy_eV": -1.01, "lengths_Å": {"H149–N131": 1.47, "Hf120–O148": 3.42, "O148–H149": 1.11, "Hf120–N131": 2.22}, "angles_deg": {"O148–H149–N131": 167, "Hf120–N131–H149": 92, "H149–O148–Hf120": 43, "N131–Hf120–O148": 49}, "imaginary_wavenumber_per_cm": 233, "bonded_neighbours_Å": {"Hf120": "N140 2.08, N122 2.17, N131 2.22, O103 2.10, O108 2.15, O112 2.19", "N131": "C132 1.47, C130 1.47, Hf120 2.22", "O148": "H150 0.97, H149 1.11, Hf97 2.25", "H149": "O148 1.11"}, "bader_charges_e": {"Hf120": 2.62, "N131": -1.25, "O148": -1.26, "H149": 0.59}, "gap_eV": {"r²SCAN+rVV10": 3.35, "HSE06-D3(BJ)": 4.33}, "dipole_e_Å": 0.41, "other_bonds_since_the_reactants": "Hf97–O148 formed"}, {"state": "intermediate 1", "is": "a minimum", "energy_eV": -1.42, "lengths_Å": {"H149–N131": 1.04, "Hf120–O148": 3.66, "O148–H149": 1.78, "Hf120–N131": 2.41}, "bonded_neighbours_Å": {"Hf120": "O103 2.04, O108 2.13, O112 2.22, N122 2.09, N140 2.09, N131 2.41", "N131": "H149 1.04, C132 1.47, C130 1.48, Hf120 2.41", "O148": "H150 0.97, Hf97 2.09", "H149": "N131 1.04"}, "bader_charges_e": {"Hf120": 2.6, "N131": -1.16, "O148": -1.29, "H149": 0.46}, "gap_eV": {"r²SCAN+rVV10": 3.34, "HSE06-D3(BJ)": 4.33}, "dipole_e_Å": 0.58, "other_bonds_since_the_reactants": "Hf97–O148 formed, and Hf98–N122 parted"}, {"state": "saddle 2", "is": "a saddle", "energy_eV": -1.19, "lengths_Å": {"H149–N131": 1.02, "Hf120–O148": 2.65, "O148–H149": 2.04, "Hf120–N131": 2.47}, "angles_deg": {"O148–H149–N131": 132, "Hf120–N131–H149": 85, "H149–O148–Hf120": 66, "N131–Hf120–O148": 67}, "imaginary_wavenumber_per_cm": 31, "bonded_neighbours_Å": {"Hf120": "O108 2.04, O103 2.09, O112 2.21, O148 2.65, N140 2.09, N122 2.19, N131 2.47", "N131": "H149 1.02, C132 1.47, C130 1.48, Hf120 2.47", "O148": "H150 0.96, Hf97 2.17, Hf120 2.65", "H149": "N131 1.02"}, "bader_charges_e": {"Hf120": 2.62, "N131": -1.12, "O148": -1.26, "H149": 0.4}, "gap_eV": {"r²SCAN+rVV10": 3.45, "HSE06-D3(BJ)": 4.47}, "dipole_e_Å": 0.66, "other_bonds_since_the_reactants": "Hf97–O148 formed"}, {"state": "the path's end", "is": "a minimum", "energy_eV": -1.2, "lengths_Å": {"H149–N131": 1.02, "Hf120–O148": 2.46, "O148–H149": 2.08, "Hf120–N131": 2.49}, "bonded_neighbours_Å": {"Hf120": "O108 2.04, O103 2.11, O112 2.21, O148 2.46, N140 2.09, N122 2.21, N131 2.49", "N131": "H149 1.02, C132 1.47, C130 1.48, Hf120 2.49", "O148": "H150 0.96, Hf97 2.21, Hf120 2.46", "H149": "N131 1.02"}, "bader_charges_e": {"Hf120": 2.62, "N131": -1.11, "O148": -1.26, "H149": 0.39}, "gap_eV": {"r²SCAN+rVV10": 3.48, "HSE06-D3(BJ)": 4.49}, "dipole_e_Å": 0.69, "other_bonds_since_the_reactants": "Hf97–O148 formed"}, {"state": "the surface after the step", "is": "a minimum", "lengths_Å": {"Hf120–O148": 2.3}, "stiff_vibrations_per_cm": [3794, 3827], "bonded_neighbours_Å": {"Hf120": "O108 2.01, O103 2.08, O112 2.14, O148 2.30, N140 2.04, N122 2.20", "O148": "H150 0.96, Hf97 2.21, Hf120 2.30"}, "bader_charges_e": {"Hf120": 2.6, "O148": -1.26}, "gap_eV": {"r²SCAN+rVV10": 3.58, "HSE06-D3(BJ)": 4.6}, "band_edges_from_the_vacuum_eV": {"r²SCAN+rVV10": {"highest_filled": -5.1, "lowest_empty": -1.52}, "HSE06-D3(BJ)": {"highest_filled": -5.71, "lowest_empty": -1.11}}, "dipole_e_Å": 0.45, "other_bonds_since_the_reactants": "Hf97–O148 formed"}, {"state": "the leaving gas", "is": "a molecule of C₂H₇N", "lengths_Å": {"H149–N131": 1.01}, "bonded_neighbours_Å": {"N131": "H149 1.01, C132 1.45, C130 1.45", "H149": "N131 1.01"}, "bader_charges_e": {"N131": -1.03, "H149": 0.34}, "homo_lumo_gap_eV": {"r²SCAN+rVV10": 5.15, "HSE06-D3(BJ)": 5.61}}]}, "structures": {"about": "Positions in Å of the reacting groups and the atoms that hold them, with the vacuum along +z. The slab is periodic in its plane, so two bonded atoms may be printed a cell apart. The minima and saddles are r²SCAN+rVV10's.", "the path's start": "Hf97 8.89 10.65 15.82; O103 5.54 9.36 16.42; O108 7.30 11.53 16.78; O112 8.10 9.08 17.08; Hf120 6.49 10.09 18.19; N122 4.51 10.99 18.33; C130 7.68 12.65 19.78; N131 7.47 11.21 19.73; C132 7.60 10.71 21.10; H133 7.48 13.12 18.82; H134 8.71 12.91 20.08; H135 7.03 13.12 20.52; H136 7.32 9.66 21.17; H137 8.62 10.83 21.48; H138 6.94 11.28 21.78; N140 6.44 8.28 19.20; O148 9.70 11.46 17.85; H149 9.14 11.22 18.64; H150 10.65 11.39 18.04", "saddle 1": "Hf97 8.90 10.66 15.85; O103 5.53 9.35 16.42; O108 7.25 11.52 16.76; O112 8.07 9.06 17.08; Hf120 6.46 10.08 18.16; N122 4.50 10.99 18.38; C130 7.66 12.71 19.72; N131 7.71 11.25 19.59; C132 8.11 10.73 20.89; H133 7.28 13.18 18.82; H134 8.66 13.12 19.92; H135 7.02 13.00 20.57; H136 8.17 9.64 20.91; H137 9.10 11.12 21.19; H138 7.40 11.03 21.67; N140 6.44 8.30 19.22; O148 9.59 11.42 17.85; H149 8.86 11.25 18.67; H150 10.52 11.35 18.11", "saddle 2": "Hf97 8.91 10.63 15.88; O103 5.58 9.32 16.52; O108 7.24 11.58 16.72; O112 8.00 8.91 16.95; Hf120 6.63 10.21 18.10; N122 4.58 10.93 18.37; C130 7.36 13.19 19.86; N131 7.27 11.71 19.95; C132 6.89 11.33 21.32; H133 7.53 13.50 18.84; H134 8.16 13.56 20.50; H135 6.42 13.63 20.21; H136 6.83 10.25 21.41; H137 7.60 11.73 22.06; H138 5.91 11.75 21.54; N140 6.95 8.73 19.53; O148 9.18 10.94 18.02; H149 8.22 11.39 19.76; H150 9.94 10.45 18.34", "the path's end": "Hf97 8.91 10.62 15.87; O103 5.61 9.31 16.55; O108 7.24 11.58 16.70; O112 8.02 8.88 16.94; Hf120 6.71 10.22 18.12; N122 4.63 10.92 18.37; C130 7.35 13.23 19.89; N131 7.25 11.76 20.00; C132 6.81 11.40 21.36; H133 7.60 13.52 18.87; H134 8.10 13.62 20.58; H135 6.39 13.67 20.15; H136 6.72 10.32 21.45; H137 7.50 11.79 22.12; H138 5.83 11.84 21.54; N140 7.06 8.78 19.59; O148 9.07 10.89 18.06; H149 8.21 11.43 19.87; H150 9.78 10.33 18.40"}, "notes_on_the_results": {"doubts": ["This path's product lies 0.6 eV above the lowest that was found in r²SCAN+rVV10, so the rise to it is this path's alone, and the step's may be far lower.", "The barrier counts from intermediate 1, in which a bond has already changed, and which lies 0.37 eV below the whole adsorbed gas."]}, "run_times": ["search for the lowest product with the learned potential PET-MAD and D3(BJ), 2 runs (150 to 157 atoms): 966 to 1,006 s each on 16 vCPUs (AMD EPYC, Intel Xeon).", "first guesses at the step's saddles with the learned potential PET-MAD and D3(BJ), 2 runs (150 to 157 atoms): 524 to 994 s each on 16 vCPUs (AMD EPYC, Intel Xeon).", "relaxations with a learned potential, and not DFT, 3 runs (140 to 150 atoms): 55 to 73 s each on one shared H100.", "checks of the proposed structures with the learned potential PET-MAD and D3(BJ), 3 runs (150 to 157 atoms): 100 to 410 s each on 8 vCPUs (AMD EPYC).", "r²SCAN+rVV10 relaxation in our DFT code, with the learned potential PET-MAD choosing the steps, 17 runs (120 to 150 atoms): 39 to 251 s each on 16 vCPUs (AMD EPYC, Intel Xeon).", "r²SCAN+rVV10 single point in our DFT code, with a search for lower electronic states, 22 runs (120 to 150 atoms): 87 to 378 s each on 16 vCPUs (AMD EPYC, Intel Xeon, Intel Xeon 6975P-C).", "r²SCAN+rVV10 relaxation of a molecule in our DFT code, with the learned potential PET-MAD choosing the steps (37 atoms): 97 s on 16 vCPUs (AMD EPYC).", "r²SCAN+rVV10 single point of a molecule in our DFT code, with a search for lower electronic states (37 atoms): 53 s on 16 vCPUs (AMD EPYC).", "search for the step's paths with the learned potential PET-MAD and D3(BJ) (150 atoms): 7,970 s on 16 vCPUs (Intel Xeon).", "searches for saddles and their ends with a learned potential, and not DFT, 3 runs (150 atoms): 31 to 624 s each on one shared H100.", "turning groups about their bonds, with no energies: 3 s on 4 vCPUs (AMD EPYC).", "r²SCAN+rVV10 relaxation of a molecule in our DFT code, with the learned potential PET-MAD choosing the steps, 3 runs (3 to 10 atoms): 12 to 41 s each on 8 vCPUs (AMD EPYC, Intel Xeon).", "r²SCAN+rVV10 single point of a molecule in our DFT code, with a search for lower electronic states, 3 runs (3 to 10 atoms): 15 to 75 s each on 8 vCPUs (AMD EPYC, Intel Xeon).", "r²SCAN+rVV10 search for saddles and their ends in our DFT code, with the learned potential PET-MAD choosing the steps (150 atoms): 2,537 s on 16 vCPUs (Intel Xeon).", "rev-vdW-DF2 single point in our DFT code, with a search for lower electronic states, 2 runs (140 to 147 atoms): 89 to 130 s each on 16 vCPUs (Intel Xeon).", "RPBE single point in our DFT code, with a search for lower electronic states, 2 runs (140 to 147 atoms): 58 to 69 s each on 16 vCPUs (AMD EPYC, Intel Xeon).", "HSE06-D3(BJ) single point in our DFT code, with a search for lower electronic states, 2 runs (140 to 147 atoms): 1,151 to 1,288 s each on 16 vCPUs (Intel Xeon).", "ωB97M-V single point in our DFT code, with a search for lower electronic states, 2 runs (140 to 147 atoms): 1,784 to 4,402 s each on 16 vCPUs (AMD EPYC, Intel Xeon).", "rev-vdW-DF2 single point of a molecule in our DFT code, with a search for lower electronic states, 2 runs (3 to 10 atoms): 11 to 17 s each on 8 vCPUs (AMD EPYC).", "RPBE single point of a molecule in our DFT code, with a search for lower electronic states, 2 runs (3 to 10 atoms): 6 to 11 s each on 8 vCPUs (AMD EPYC).", "HSE06-D3(BJ) single point of a molecule in our DFT code, with a search for lower electronic states, 2 runs (3 to 10 atoms): 12 to 21 s each on 8 vCPUs (AMD EPYC).", "ωB97M-V single point of a molecule in our DFT code, with a search for lower electronic states, 2 runs (3 to 10 atoms): 34 to 52 s each on 8 vCPUs (AMD EPYC).", "rev-vdW-DF2 single points on 6 structures in our DFT code, with a search for lower electronic states (150 atoms): 373 s on 16 vCPUs (AMD EPYC).", "RPBE single points on 6 structures in our DFT code, with a search for lower electronic states (150 atoms): 483 s on 16 vCPUs (Intel Xeon).", "HSE06-D3(BJ) single points on 6 structures in our DFT code, with a search for lower electronic states (150 atoms): 4,675 s on 16 vCPUs (Intel Xeon).", "ωB97M-V single points on 6 structures in our DFT code, with a search for lower electronic states (150 atoms): 10,555 s on 16 vCPUs (AMD EPYC).", "r²SCAN+rVV10 force constants by finite differences in our DFT code, 7 runs (140 to 150 atoms): 778 to 2,200 s each on 16 vCPUs (AMD EPYC, Intel Xeon).", "r²SCAN+rVV10 force constants by finite differences in our DFT code, 2 runs (3 to 10 atoms): 35 to 159 s each on 8 vCPUs (AMD EPYC)."]}